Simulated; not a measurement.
{"formula": "MgZrNiRh", "space_group": "F-43m", "property": "plasma frequency and Fermi velocity", "method": {"name": "r²SCAN", "program": "The DFT code and BoltzTraP2 26.3.1", "known_error": "In our tests on 28 metals, its plasma frequencies missed the measured ones by 13% in the median and were mostly too high, most of all in the magnets Fe and FeSn, at 1.7 and 2.6 times the measured."}, "notes": ["BoltzTraP2 interpolated the bands from 120 irreducible k-points. The sums over the Fermi surface are at 300 K, without spin–orbit coupling. The plasma frequency is Drude's, unscreened. All electrons are taken to have one mean free path λ, which isn't calculated. Correlations that make electrons heavier are left out."], "values": {"plasma_frequency_eV": 5.2, "rms_fermi_velocity_1e5_m_per_s": 5.14, "resistivity_times_mean_free_path_1e-16_ohm_m2": 9.67}, "structure": {"cell": {"a": 6.305}, "sites": [["Mg", "4a", 0, 0, 0], ["Zr", "4b", 0.5, 0.5, 0.5], ["Ni", "4c", 0.25, 0.25, 0.25], ["Rh", "4d", 0.75, 0.75, 0.75]], "relaxed_in": "r²SCAN", "starting_structure": "a calculated one from the Alexandria database"}, "ground_state": {"method": "r²SCAN", "program": "dft", "energy_above_hull_meV_per_atom": 59, "magnetic_order": "none"}, "notes_on_the_results": {"notes": ["On their own k-mesh, these sums have 0.61 states per eV and atom at the Fermi level."]}, "run_times": {"this_property": ["r²SCAN single point with band energies, 3 runs (4 atoms, 9×9×9 k-mesh): from 9 s (bands at 56 k-points) to 17 s (bands at 320 k-points) on 4 vCPUs (AMD EPYC), summing to 37 s.", "BoltzTraP2, band interpolation and Boltzmann transport, 2 runs (4 atoms, 4 bands): 6 s (56 irreducible k-points) and 7 s (120 irreducible k-points) on 4 vCPUs (AMD EPYC).", "Together these used 3.3 vCPU-minutes."]}}